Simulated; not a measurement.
{"formula": "Cs2AgBr7", "space_group": "I4/mmm", "property": "electric field gradients and quadrupole couplings", "method": {"name": "r²SCAN+rVV10", "program": "dft", "known_error": "In our tests on 74 crystals, 83 quadrupole couplings of various elements lay typically 10% from the measured ones, and within 25% four times in five, though small ones can be far off."}, "notes": ["The gradients are for atoms at rest. Vzz is the tensor's principal value of largest size. A coupling is the size of eQVzz/h, for the isotope's tabulated quadrupole moment Q (Stone, IAEA, INDC(NDS)-0833, 2021). A site's number counts its element's sites in the structure's order.", "The remaining notes are on the crystal's structure and ground state.", "r²SCAN+rVV10 puts Cu's and Ag's filled d levels too high, so such a compound's gap is typically 1 to 2 eV too narrow, and can close."], "values": {"sites": {"Cs": {"Vzz_1e21_V_per_m2": 1.3, "asymmetry": 0.0, "isotope": "133Cs", "quadrupole_coupling_size_MHz": 0.108, "highest_NQR_line_MHz": 0.023}, "Ag": {"Vzz_1e21_V_per_m2": -9.22, "asymmetry": 0.0}, "Br1": {"Vzz_1e21_V_per_m2": -81.4, "asymmetry": 0.0, "Vzz_axis": "along c", "isotope": "79Br", "quadrupole_coupling_size_MHz": 608, "highest_NQR_line_MHz": 304}, "Br2": {"Vzz_1e21_V_per_m2": 30.3, "asymmetry": 0.0, "Vzz_axis": "along c (towards a neighbouring Ag)", "isotope": "79Br", "quadrupole_coupling_size_MHz": 226, "highest_NQR_line_MHz": 113}, "Br3": {"Vzz_1e21_V_per_m2": 58.9, "asymmetry": 0.02, "Vzz_axis": "at right angles to c (along its bonds to Ag and Br)", "isotope": "79Br", "quadrupole_coupling_size_MHz": 440, "highest_NQR_line_MHz": 220}}}, "structure": {"cell": {"a": 7.649, "c": 11.749}, "sites": [["Cs", "4d", 0, 0.5, 0.25], ["Ag", "2a", 0, 0, 0], ["Br", "2b", 0, 0, 0.5], ["Br", "4e", 0, 0, 0.2143], ["Br", "8h", 0.2556, 0.2556, 0]], "relaxed_in": "r²SCAN+rVV10", "starting_structure": "a calculated one from the Alexandria database"}, "ground_state": {"method": "r²SCAN+rVV10", "program": "dft", "energy_above_hull_meV_per_atom": 60, "magnetic_order": "none"}, "notes_on_the_results": {"notes": ["By Löwdin's projections, Br1's p orbital along the axis of Vzz holds 1.96 electrons, and the two across it 1.34 each on average; Br2's p orbital along the axis of Vzz holds 1.66 electrons, and the two across it 1.88 each on average; Br3's p orbital along the axis of Vzz holds 1.44 electrons, and the two across it 1.91 each on average. These counts move charge from anions to cations, so they compare only between sites with like neighbours, and to about 0.03 electron. In our tests such counts followed large changes of a gradient, but not always those of about 10%."]}, "run_times": {"this_property": ["r²SCAN+rVV10 single point with electric field gradients (10 atoms, 5×5×5 k-mesh): 27 s on 4 vCPUs (Intel Xeon).", "r²SCAN+rVV10 single point (10 atoms, 5×5×5 k-mesh): 31 s on 4 vCPUs (Intel Xeon).", "Together these used 3.9 vCPU-minutes."]}}